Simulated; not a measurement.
{"formula": "YCo4B", "space_group": "P6/mmm", "property": "plasma frequency and Fermi velocity", "method": {"name": "r²SCAN", "program": "The DFT code and BoltzTraP2 26.3.1", "known_error": "In our tests on 28 metals, its plasma frequencies missed the measured ones by 13% in the median and were mostly too high, most of all in the magnets Fe and FeSn, at 1.7 and 2.6 times the measured."}, "notes": ["BoltzTraP2 interpolated the bands from 4263 irreducible k-points. The sums over the Fermi surface are at 300 K, without spin–orbit coupling. The plasma frequency is Drude's, unscreened. All electrons are taken to have one mean free path λ, which isn't calculated. Correlations that make electrons heavier are left out.", "These are the figures of the magnetic order that is given, and can change much with that order.", "The remaining notes are on the crystal's structure and ground state.", "r²SCAN puts the magnetic metals Cr, Fe and Co too low in energy beside many of their compounds, so one that has been made can seem unstable, most of all where that element is among its competing phases.", "r²SCAN can give a metal moments that are too large, or that the real one lacks, and can choose the wrong order."], "caution": "The crystal's structure or ground state is in some doubt; see the notes after the results.", "structure": {"cell": {"a": 5.023, "c": 6.759}, "sites": [["Y", "1a", 0, 0, 0], ["Y", "1b", 0, 0, 0.5], ["Co", "2c", "1/3", "2/3", 0], ["Co", "6i", 0.5, 0, 0.2859], ["B", "2d", "1/3", "2/3", 0.5]], "relaxed_in": "r²SCAN", "starting_structure": "a measured one from the Crystallography Open Database"}, "values": {"plasma_frequency_eV": 3.29, "rms_fermi_velocity_1e5_m_per_s": 3.01, "resistivity_times_mean_free_path_1e-16_ohm_m2": 16.2, "lowest_plasma_frequency_eV": 2.86, "highest_plasma_frequency_eV": 4.03, "resistivity_times_mean_free_path_along_best_axis_1e-16_ohm_m2": 14.4, "resistivity_times_mean_free_path_along_worst_axis_1e-16_ohm_m2": 17.3, "spin_polarisation_of_current_percent": 44}, "ground_state": {"method": "r²SCAN", "program": "dft", "energy_above_hull_meV_per_atom": 57, "magnetic_order": "ferromagnetic", "kind_of_order_is_decided_in_this_method": false}, "notes_on_the_results": {"notes": ["The plasma frequency is 2.86 eV in the ab plane and 4.03 along c, with a root mean square of 3.29.", "The resistivity times λ is 17.3 × 10⁻¹⁶ Ω m² in the ab plane and 14.4 along c, with a harmonic mean of 16.2.", "The mean plasma frequency is 2.80 eV for the majority spin and 1.74 eV for the minority spin, which add in squares. In these sums the two spins have 0.22 and 0.34 states per eV and atom, with root-mean-square velocities of 4.06 and 2.05 × 10⁵ m/s. With one relaxation time, the current's spin polarisation is 44%, in favour of the majority spin.", "The remaining notes are on the crystal's structure and ground state.", "The magnetic order is undecided, since no other order was obtained on this structure.", "A distortion to a lower symmetry strains the crystal by up to 1.4% and shifts atoms by up to 0.03 Å, which is averaged out in the structure that is given."]}, "run_times": {"this_property": ["r²SCAN single point with band energies, 22 runs (12 atoms, 800 k-points, spin-polarised): from 27 s (bands at 90 k-points) to 49 s (bands at 426 k-points) on 16 vCPUs (AMD EPYC), summing to 15 min.", "BoltzTraP2, band interpolation and Boltzmann transport, 4 runs (12 atoms): from 8 s (19 bands, 90 irreducible k-points) to 28 s (20 bands, 1,584 irreducible k-points) on 4 vCPUs (AMD EPYC), summing to 59 s.", "BoltzTraP2, band interpolation and Boltzmann transport (12 atoms, 20 bands, 4,263 irreducible k-points): 59 s on 32 vCPUs (AMD EPYC).", "Together these used 4.5 vCPU-hours."]}}